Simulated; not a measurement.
{"formula": "PrTe2Se", "space_group": "Cmcm", "property": "electric field gradients and quadrupole couplings", "method": {"name": "r²SCAN+rVV10", "program": "our DFT code", "known_error": "In our tests on 74 crystals, 83 quadrupole couplings of various elements lay typically 10% from the measured ones, and within 25% four times in five, though small ones can be far off."}, "notes": ["The gradients are for atoms at rest. Vzz is the tensor's principal value of largest size. A site's number counts its element's sites in the structure's order.", "Spin–orbit coupling is left out, which can move the gradients at and beside Te. In our tests it moved some heavy elements' by next to nothing, and Bi's in Bi₂Se₃ by over half.", "In our tests on five metals of lanthanides with 4f in the core, each relaxed in both codes, our DFT code's and VASP's gradients at atoms other than the lanthanide and Pt differed by up to a quarter, and small ones and their asymmetries by more.", "The remaining notes are on the crystal's structure and ground state.", "Pr is calculated as trivalent, with its 4f electrons held in the core, so their moment and levels are left out. Its PAW file is pslibrary's, regenerated with an added f projector that was set by agreement with VASP.", "The ground state's values with spin–orbit coupling are our DFT code's without it, plus the changes that VASP finds in r²SCAN, since our DFT code can't add it with our PAW files that hold 4f electrons in the core."], "caution": "Some of these results are doubtful; see the notes after them.", "values": {"sites": {"Pr": {"Vzz_1e21_V_per_m2": null}, "Te1": {"Vzz_1e21_V_per_m2": -58.3, "asymmetry": 0.05}, "Te2": {"Vzz_1e21_V_per_m2": -57.9, "asymmetry": 0.06}, "Se": {"Vzz_1e21_V_per_m2": -7.14, "asymmetry": 0.03, "Vzz_axis": "along b (towards a neighbouring Pr)"}}}, "structure": {"cell": {"a": 4.296, "b": 25.612, "c": 4.281}, "sites": [["Pr", "4c", 0, 0.1776, 0.25], ["Te", "4c", 0, 0.5737, 0.25], ["Te", "4c", 0, 0.9265, 0.25], ["Se", "4c", 0, 0.2954, 0.25]], "relaxed_in": "r²SCAN+rVV10", "starting_structure": "a calculated one from the Materials Project"}, "ground_state": {"method": "r²SCAN+rVV10", "program": "our DFT code", "energy_above_hull_meV_per_atom": 5, "magnetic_order_without_4f_moments": "none"}, "notes_on_the_results": {"notes": ["In 10²¹ V/m², Vzz comes out as −1.44 (asymmetry 0.06) at Pr. That isn't given as a value, since the 4f electrons are frozen as a round shell, which leaves out their own gradient.", "By Löwdin's projections, Se's p orbital along the axis of Vzz holds 1.63 electrons, and the two across it 1.56 each on average. These counts move charge from anions to cations, so they compare only between sites with like neighbours, and to about 0.03 electron. In our tests an imbalance of under 0.2 electron followed the gradient poorly.", "At Te1 and Te2, a coarser mesh of k-points may change the gradient by up to a quarter, or by 0.04 × 10²¹ V/m² where it is small.", "The remaining notes are on the crystal's structure and ground state.", "The crystal lies 5 meV per atom above another structure of this formula, one from Alexandria in space group Cmcm too, with much the same sites.", "The lower structure of this formula is probably the crystal itself, calculated on other k-points, so the energy above the hull may be only their error."]}, "run_times": {"this_property": ["Our DFT code, r²SCAN+rVV10 single point with electric field gradients, 2 runs (8 atoms): 16 s (810 k-points) and 23 s (1,760 k-points) on 16 vCPUs (AMD EPYC).", "Our DFT code, r²SCAN+rVV10 single point (8 atoms, 384 k-points): 14 s on 16 vCPUs (AMD EPYC).", "Together these used 14 vCPU-minutes."]}}